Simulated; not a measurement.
{"formula": "BaAu2F12", "space_group": "P1", "property": "band gap", "method": {"name": "HSE06, without phonons or spin–orbit coupling, but for the values that name the coupling", "program": "dft", "known_error": "In our one test on a compound with trivalent Cu, Ag or Au, the mixed-valent AgO, HSE06's gap was a few tenths of an eV narrower than the measured one, though it often overstates other metals' gaps between d levels."}, "notes": ["If this gap lies between the filled and the empty d levels of Au, excitations within that shell can absorb light far below it.", "The change that spin–orbit coupling makes to the gap is from HSE06 made self-consistent with it.", "Coordinates of k are in the reciprocal axes of the conventional cell."], "caution": "The crystal's structure or ground state is in some doubt; see the notes after the results.", "values": {"band_gap_eV": 4.09, "gap_type": "direct", "valence_top_at": "zone-boundary point k = (0, 0.5, 0)", "conduction_bottom_at": "zone-boundary point k = (0, 0.5, 0)", "least_direct_gap_eV": 4.09, "band_gap_with_spin_orbit_eV": 4.06, "gap_type_with_spin_orbit": "indirect, but nearly direct", "least_direct_gap_with_spin_orbit_eV": 4.08}, "structure": {"cell": {"a": 4.939, "b": 5.432, "c": 9.7, "alpha": 89.68, "beta": 104.31, "gamma": 116.94}, "sites": [["Ba", "1a", 0, 0, 0], ["Au", "1a", 0.4324, 0.3337, 0.7429], ["Au", "1a", 0.9675, 0.4584, 0.259], ["F", "1a", -0.0115, 0.1108, 0.7142], ["F", "1a", 0.0882, 0.5475, 0.0807], ["F", "1a", 0.189, 0.2432, 0.2854], ["F", "1a", 0.3264, 0.7817, 0.3604], ["F", "1a", 0.3881, 0.6181, 0.6447], ["F", "1a", 0.4148, 0.1568, 0.5731], ["F", "1a", 0.4473, 0.5063, 0.9227], ["F", "1a", 0.4794, 0.0489, 0.8546], ["F", "1a", 0.6059, 0.1259, 0.1446], ["F", "1a", 0.7452, 0.6728, 0.2147], ["F", "1a", 0.8368, 0.3599, 0.4259], ["F", "1a", 0.8805, 0.5633, 0.7887]], "relaxed_in": "r²SCAN+rVV10", "starting_structure": "a guess, made by putting other elements into another crystal's structure, and relaxing or resizing it with learned potentials"}, "ground_state": {"method": "r²SCAN+rVV10", "program": "dft", "energy_above_hull_meV_per_atom": 0, "band_gap_eV": 2.44, "band_gap_with_spin_orbit_eV": 2.41, "magnetic_order": "none"}, "notes_on_the_results": {"notes": ["In hindsight, the test on AgO probably shows no error of HSE06's.", "The remaining notes are on the crystal's structure and ground state.", "Only estimates put some other structures of this formula higher, so one may still be lower. They rest partly on a stored DFT result in the DFT code's r²SCAN, shifted by a fit to the scale of the DFT code's r²SCAN+rVV10, and partly on structures that a learned potential relaxed, and DFT didn't."]}, "run_times": {"this_property": ["HSE06 single point with band energies, 2 runs (15 atoms): 21 s (18 k-points, bands at 2 k-points) and 39 s (60 k-points, bands at 7 k-points) on 16 vCPUs (AMD EPYC).", "HSE06+SOC single point with band energies (15 atoms, 18 k-points, bands at 2 k-points): 2.1 min on 16 vCPUs (AMD EPYC).", "Together these used 50 vCPU-minutes."]}}